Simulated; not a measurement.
{"film": "amorphous In–Ga oxide (In:Ga = 1:5)", "defect": "one added H", "method": "Plane-wave PAW DFT in VASP 6.6.1, with the potentials In_d, Ga_d_GW, Zn, O and H, at 450 eV, in a periodic amorphous cell of about 72 metal atoms, made self-consistent at the one k-point (¼, ¼, ¼). Each run begins with a rough one in PBEsol, which in a charged cell gives a BRMIX warning, as it starts from neutral atoms. Every run is a single point at a structure that r²SCAN relaxed in our DFT code, in a cell that a learned potential had quenched. A defect's structure is a minimum from a search about one site. It needn't be the lowest there, nor its charge the stable one. The cell has one defect for about 100 O, and a uniform background cancels any charge. Its O are matched to the perfect film's by the least movement, which also names any vacant site, and a distance from the defect is from the nearest of that site and its H. r²SCAN and LAK are meta-GGAs, and HSE06 is a screened hybrid. A shift is a core electron's binding energy, as XPS sees it, less its element's mean in the perfect cell. An initial-state shift has no hole, and is that of the depth of r²SCAN's 1s level, for the metals too. A shift with the hole comes from the cost in total energy of taking an electron from one atom's O 1s, In 3d, Ga 2p or Zn 2p shell and out of the cell, while the valence electrons relax, without spin, and the atoms and the other core electrons are held. That cost less the 1s level's depth is set against its mean over eight O, or two atoms of that metal, drawn at random from the perfect cell, and the difference is added to the initial-state shift. A defect's cell is aligned with the perfect one on the levels of the half of the atoms that lie furthest from the defect. The atoms described are any hydroxyl's O, the nearest metal to any H on metal and, where electrons are trapped, the nearby metal or pair of metals whose spheres gain most s electrons in r²SCAN. Beside an H, those must also match the metals that hold the electrons in our DFT code. If that leaves no O or no metal, the most changed one is added, which is that within 4 Å whose 1s level the defect moves most, up or down. In, Ga and Zn count as bonded to O within 2.65, 2.35 and 2.5 Å, and to H within 2.45, 2.2 and 2.25, and H to O within 1.3.", "film's_making": "The film is modelled by 8 cubic, periodic and stoichiometric cells of 180 atoms, with no surface and no hydrogen of their own. A learned potential cooled each from a melt, at 10 K/ps from 1,900 to 700 K, at no pressure. r²SCAN relaxed the cells to zero pressure, though a cube keeps a shear stress of about 1 GPa, and aged them: it put a vacancy (neutral, and +2) or a proton at each O, or a hydride beside each metal atom, relaxed, undid that and relaxed again, and kept any form that was over 0.04 eV lower with no O–O or metal–metal bond. A wider search can still find lower ones. A sputtered or ALD film isn't made so, and its structure may differ.", "known_errors": "An initial-state shift can have the wrong sign beside a defect: in our first 450 or so defects, r²SCAN's hole added 0.4 to 1.0 eV at a hydroxyl, and took 0.3 to 1.0 eV from a metal with trapped electrons, 0.2 ± 0.1 from a hydride's metal and 0.1 ± 0.2 from an O beside a vacancy. Beside a charged defect that was alone, with no free carriers, the shifts would be roughly 0.2 eV higher for each positive charge and lower for each negative one, which can be 100% of them, and that isn't added. The few drawn atoms leave the zero of the shifts with a hole unsure by about 0.04 eV, or 8% of a shift of 0.5 eV. In five defects' cells, a cutoff of 600 eV or four k-points moved r²SCAN's shifts by at most 0.01 eV, or 2% of their mean size. Between gases, such shifts were within about 5% of those of PySCF with all electrons, though each metal had only two or three gases. No larger cell was tried, and no second code has repeated a film.", "lab_check": "Against hydroxyls' measured O 1s shifts in eight crystalline hydroxides and oxyhydroxides, r²SCAN's were 14% (0.16 eV) off on average, mostly too small, which passes our bar of 25%. LAK's and HSE06's were 12% off. In amorphous InGaZnO₄, ZnGa₂O₄ and ZnAl₂O₄, seven separations of O 1s from a metal's line, less the same in that metal's own oxide, were 92% (0.23 eV) off in r²SCAN, which misses that bar, though the sources themselves scatter by 0.1 to 0.3 eV. The shifts of metal–metal bonds in GaSe and InSe had the right sign and were 33% too small, but are too few for a test. No shift at a vacancy or a hydride was checked.", "series": "XPS shifts: added H atoms in amorphous In–Ga oxide (In:Ga = 1:5)", "cell": {"name": "cell 1, site 116", "atoms_with_no_defect": "In12 Ga60 O108", "side_Å": 12.97, "film's_density_g/cm³": 5.5}, "charge": "−1", "hydrogen_is": "a hydroxyl", "atoms_within_4_Å_of_the_defect_or_described_below,_by_their_numbers_in_this_cell,_xyz_in_Å": "H 180: 0.00 0.00 0.00; O 83: -0.19 -0.17 0.96; O 85: -0.31 0.44 -1.52; Ga 28: 0.60 -1.95 1.23; O 126: 1.99 1.32 0.03; Ga 53: 0.62 2.02 -1.12; In 8: -2.23 -1.10 -0.40; In 1: 1.39 0.97 2.01; O 175: -0.44 2.62 0.49; O 154: -0.92 -2.56 0.20; O 116: 2.04 -1.91 -0.32; Ga 44: -1.90 1.82 1.38; Ga 42: -0.26 -0.68 -2.93; O 144: -2.93 0.73 0.30; O 164: 2.05 -1.06 2.15; O 174: -1.85 -1.52 -2.46; O 72: -1.58 0.92 2.95; Ga 31: 2.56 -1.64 -2.13; O 107: -0.25 -2.38 2.90; Ga 59: 3.72 1.06 -0.58; O 153: 1.30 -1.45 -3.44; Ga 71: 0.46 2.78 -3.47", "about_this_form": ["Its H is bonded as at charge +1, and metals nearby trap the two further electrons. Except in Ga-rich films with no In, such forms nearly always lie over their site's form at +1 in HSE06, even with the Fermi level at the conduction edge."], "atoms": [{"line": "O 1s of atom 83", "is": "a hydroxyl's O", "neighbours_(and_how_many_O_each_metal_has)": "Ga at 1.97 Å (6 O), In at 2.21 Å (5 O), In at 2.63 Å (5 O); H at 0.992 Å", "from_the_defect_Å": 0.99, "in_the_perfect_film": "Ga at 1.82 Å (4 O), Ga at 1.94 Å (5 O), In at 2.20 Å (6 O)", "moved_from_there_Å": 0.67, "initial-state_shift_in_r²SCAN_eV": -0.07, "of_which_the_change_from_the_perfect_film_eV": 0.2, "shift_with_the_hole_eV": {"r²SCAN": 0.22, "LAK": 0.3, "HSE06": 0.2}}, {"line": "Ga 2p of atom 53", "is": "a metal with a share of the trapped electrons", "neighbours": "O at 1.88, 1.92 and 2.02 Å; nearest metal Ga at 2.48 Å", "from_the_defect_Å": 2.39, "in_the_perfect_film": "O at 1.82, 1.83, 1.84 and 1.88 Å; nearest metal Ga at 3.05 Å", "moved_from_there_Å": 1.03, "s_electrons_gained_in_r²SCAN": 0.12, "initial-state_shift_in_r²SCAN_eV": -0.02, "of_which_the_change_from_the_perfect_film_eV": -0.27, "shift_with_the_hole_eV": {"r²SCAN": -0.53, "LAK": -0.55, "HSE06": -0.57}}, {"line": "Ga 2p of atom 71", "is": "a metal with a share of the trapped electrons", "neighbours": "O at 1.92, 1.96, 2.03 and 2.18 Å; nearest metal Ga at 2.48 Å", "from_the_defect_Å": 4.47, "in_the_perfect_film": "O at 1.91, 1.92, 1.97, 1.97 and 1.98 Å; nearest metal Ga at 2.79 Å", "moved_from_there_Å": 0.32, "s_electrons_gained_in_r²SCAN": 0.11, "initial-state_shift_in_r²SCAN_eV": 0.18, "of_which_the_change_from_the_perfect_film_eV": -0.29, "shift_with_the_hole_eV": {"r²SCAN": -0.3, "LAK": -0.31, "HSE06": -0.34}}], "other_atoms_within_4_Å": {"columns": "the atom (and its neighbours), its distance from the defect in Å, its initial-state shift in r²SCAN, and the change in that from the perfect film, in eV", "rows": ["O 85 (Ga2, was Ga3) 1.61 -0.43 -1.18", "Ga 28 (6 O, was 5 O) 2.38 -0.26 -0.01", "O 126 (InGa2) 2.39 -0.12 -0.44", "In 8 (5 O, was 6 O) 2.52 0.33 0.37", "In 1 (5 O) 2.63 0.19 -0.15", "O 175 (Ga3) 2.71 0.53 -0.20", "O 154 (In2Ga, was In2Ga2) 2.73 -0.38 0.05", "O 116 (Ga4) 2.81 -0.31 -0.03", "Ga 44 (4 O) 2.97 0.12 0.07", "Ga 42 (4 O) 3.02 -0.14 -0.34", "O 144 (InGa2) 3.04 0.28 0.20", "O 164 (InGa2) 3.16 -0.44 0.05", "O 174 (InGa2) 3.43 -0.18 -0.27", "O 72 (InGa2) 3.47 -0.31 -0.16", "Ga 31 (4 O) 3.71 -0.23 -0.04", "O 107 (Ga3) 3.76 -0.39 0.22", "Ga 59 (5 O) 3.91 -0.09 -0.14", "O 153 (Ga3) 3.95 -0.13 -0.19"]}, "initial-state_shifts_in_r²SCAN_of_the_cell's_107_O_other_than_a_hydroxyl's": {"mean_change_from_the_perfect_film_of_the_11_within_4_Å_eV": -0.18, "greatest_eV": {"here": 0.81, "at_the_same_sites_in_the_perfect_film": 0.76}, "number_over_+0.8_eV": {"here": 1, "at_the_same_sites_in_the_perfect_film": 0}}, "rough_addition_to_the_shifts_beside_the_defect_if_it_were_alone,_with_no_background_or_free_carriers,_as_a_point_charge_in_the_film's_calculated_static_permittivity_eV": -0.22, "mean_seconds_for_one_hole_on_16_vCPUs,_with_the_last_two_starting_from_r²SCAN's_orbitals": {"the start in PBEsol": 298, "r²SCAN": 493, "LAK": 575, "HSE06": 2938}, "run_times": ["r²SCAN ground state, with core levels and field gradients, in VASP, 2 runs (180 to 181 atoms): 590 to 837 s each on 16 vCPUs (AMD EPYC, Intel Xeon).", "single points with a core hole in r²SCAN, then LAK, then HSE06, in VASP, 3 runs (181 atoms): 3,996 to 4,543 s each on 16 vCPUs (AMD EPYC, Intel Xeon).", "LAK ground state, with core levels and field gradients, in VASP (181 atoms): 1,077 s on 16 vCPUs (AMD EPYC).", "HSE06 ground state, with core levels and field gradients, in VASP (181 atoms): 3,997 s on 16 vCPUs (AMD EPYC)."]}